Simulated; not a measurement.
{"formula": "Fe3(PO4)2·4H2O", "space_group": "P2_1/c", "property": "magnetic ordering temperature, exchange couplings and magnons", "method": {"name": "r²SCAN+U (U = 2.5 eV on Fe) fit to collinear orders' energies, with a classical Monte Carlo", "program": "The DFT code and UppASD 6.0.2", "known_error": "On oxides and fluorides with a U it was mostly too low, and came within a quarter of the measured ordering temperature for 7 of 9 in our first test but only 1 of 11 in a second, where it gave 0.1 to 2 times the measured one, and it was far too high for a ferromagnetic iodide."}, "notes": ["The couplings are from the energies of collinear orders, with the relaxed crystal held. 23 runs were made, in cells of up to 100 atoms. The k-meshes have 12 to 24 points.", "The Curie–Weiss temperature is much rougher than an ordering temperature, and can have the wrong sign where couplings compete.", "A coupling's neighbours are the number of such pairs that an atom of its first site has, on average.", "With the same couplings, quantum spins S would have mean-field and Curie–Weiss temperatures (S + 1)/S times as large as these classical ones.", "With a U the couplings and magnons may still be too strong. Classical spins order too low, which can hide that in the temperature.", "An element's sites are numbered as they come in the structure.", "The remaining notes are on the crystal's structure and ground state.", "In our tests on oxides, the gap in r²SCAN with a U missed measured ones by 0.5 eV on average, and was about as often too wide as too narrow.", "r²SCAN+U can choose the wrong magnetic order, or give one to a crystal that really has none."], "caution": "Some of these results are doubtful; see the notes after them.", "structure": {"cell": {"a": 9.263, "b": 4.682, "c": 10.545, "beta": 100.67}, "sites": [["Fe", "2a", 0, 0, 0], ["Fe", "4e", 0.3302, 0.0743, 0.1719], ["H", "4e", 0.0581, 0.0677, 0.6458], ["H", "4e", 0.0906, 0.2119, 0.2626], ["H", "4e", 0.3872, 0.5627, 0.3291], ["H", "4e", 0.4444, 0.2105, 0.908], ["P", "4e", 0.2377, 0.5339, 0.9512], ["O", "4e", 0.0979, 0.1504, 0.4073], ["O", "4e", 0.1006, 0.2433, 0.17], ["O", "4e", 0.1993, 0.71, 0.5313], ["O", "4e", 0.2901, 0.6438, 0.8291], ["O", "4e", 0.3589, 0.1462, 0.533], ["O", "4e", 0.4525, 0.1071, 0.8279]], "relaxed_in": "r²SCAN+U (U = 2.5 eV on Fe)", "starting_structure": "a measured one from the Crystallography Open Database"}, "values": {"neel_temperature_K": 11, "mean_field_temperature_K": 20, "curie_weiss_temperature_K": -6.0, "model_keeps_the_order": true, "magnon_bandwidth_meV": 4.3, "fastest_magnon_speed_km_per_s": 0.77, "mean_spins_with_what_they_induce_μB": {"Fe1": 4.0, "Fe2": 4.0}, "chief_couplings": [{"pair": "Fe1–Fe2", "distance_Å": 3.27, "neighbours": 2, "spins": "parallel", "J_meV": 1.95}, {"pair": "Fe1–Fe2", "distance_Å": 5.41, "neighbours": 2, "spins": "parallel", "J_meV": -0.58}, {"pair": "Fe1–Fe2", "distance_Å": 5.41, "neighbours": 2, "spins": "opposed", "J_meV": -0.22}, {"pair": "Fe1–Fe2", "distance_Å": 5.7, "neighbours": 2, "spins": "opposed", "J_meV": -0.23}, {"pair": "Fe1–Fe2", "distance_Å": 6.82, "neighbours": 2, "spins": "opposed", "J_meV": -0.02}, {"pair": "Fe2–Fe2", "distance_Å": 4.02, "neighbours": 2, "spins": "opposed", "J_meV": -1.58}, {"pair": "Fe2–Fe2", "distance_Å": 4.68, "neighbours": 2, "spins": "parallel", "J_meV": 0.01}, {"pair": "Fe2–Fe2", "distance_Å": 5.27, "neighbours": 1, "spins": "parallel", "J_meV": -0.04}, {"pair": "Fe2–Fe2", "distance_Å": 5.52, "neighbours": 2, "spins": "opposed", "J_meV": -0.32}, {"pair": "Fe2–Fe2", "distance_Å": 6.08, "neighbours": 2, "spins": "opposed", "J_meV": -0.14}, {"pair": "Fe2–Fe2", "distance_Å": 6.55, "neighbours": 1, "spins": "parallel", "J_meV": 0.0}, {"pair": "Fe2–Fe2", "distance_Å": 6.57, "neighbours": 1, "spins": "parallel", "J_meV": -0.03}, {"pair": "Fe2–Fe2", "distance_Å": 7.03, "neighbours": 2, "spins": "opposed", "J_meV": 0.0}, {"pair": "Fe1–Fe1", "distance_Å": 4.68, "neighbours": 2, "spins": "parallel", "J_meV": -0.01}, {"pair": "Fe1–Fe1", "distance_Å": 5.77, "neighbours": 4, "spins": "opposed", "J_meV": 0.01}]}, "measured": ["Measured: Néel temperature 15 K (approximate).", "Measured: Néel temperature 15 K (ludlamite)."], "ground_state": {"method": "r²SCAN+U", "program": "dft", "energy_above_hull_meV_per_atom": 0, "magnetic_order": "antiferromagnetic"}, "notes_on_the_results": {"notes": ["They are fitted to E = −Σ J e·e over pairs of unit vectors, so a positive J favours parallel spins. There are 16 couplings, out to 7.0 Å, which take in those of longer bonds. Of the couplings, 1 is too small to tell from none, and taken as none. The fit has no separate term for one bond within that reach, at 5.99 Å, so its coupling is either missing or taken in by others. The fit misses the energies by 0.00 meV per spin, where those energies span 4.5 meV per spin.", "All of one atom's couplings add up to: Fe1 +3.63, Fe2 +5.87 meV. In such a sum each counts as positive where it favours this order. In the model, parallel spins lie 3.3 meV per spin above this order, with the structure held.", "This order isn't quite stable in the model, but cooling it in UppASD finds nothing that is lower by a thousandth of its energy.", "In one direction its order has next to no stiffness, since its layers or chains are hardly coupled or since couplings cancel, and a lone layer or chain of such spins never quite orders. So the Monte Carlo's figure is only an estimate: the temperature at which the order spreads across the finite sample that was simulated, or across one of its layers. Whether and where the real crystal orders would depend on its anisotropy and on quantum fluctuations, which are left out.", "The magnons are from linear spin-wave theory without anisotropy. The long waves' speed in the slowest direction couldn't be settled."]}, "run_times": {"this_property": ["r²SCAN+U single point, 23 runs (spin-polarised): from 16 s (50 atoms, 24 k-points) to 69 s (100 atoms, 15 k-points) on 16 vCPUs (AMD EPYC), summing to 13 min.", "UppASD, classical Heisenberg Monte Carlo temperature scan with the model's ground state and spin waves (6 spins and 52 couplings per cell, supercells of some thousands of spins): 39 s on 16 vCPUs (AMD EPYC).", "Together these used 3.6 vCPU-hours."]}}